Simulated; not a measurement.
{"formula": "SrBeAsH", "space_group": "P3m1", "property": "band gap", "method": {"name": "HSE06, without phonons or spin–orbit coupling, but for the values that name the coupling", "program": "dft", "known_error": "In our tests on 150 semiconductors to which it gave 1 to 4 eV, HSE06 missed the measured gap by 0.3 eV on average, and was up to about 1 eV too narrow in ionic ones."}, "values": {"band_gap_eV": 2.17, "gap_type": "indirect", "valence_top_at": "A", "conduction_bottom_at": "M", "least_direct_gap_eV": 3.05, "least_direct_gap_at": "M", "band_gap_with_spin_orbit_eV": 2.13}, "structure": {"cell": {"a": 3.999, "c": 4.719}, "sites": [["Sr", "1a", 0, 0, 0], ["Be", "1b", "1/3", "2/3", 0.4327], ["As", "1c", "2/3", "1/3", 0.5339], ["H", "1b", "1/3", "2/3", 0.1236]], "relaxed_in": "r²SCAN", "starting_structure": "a calculated one from the Alexandria database"}, "ground_state": {"method": "r²SCAN", "program": "dft", "energy_above_hull_meV_per_atom": 0, "band_gap_eV": 1.88, "magnetic_order": "none"}, "notes_on_the_results": {"notes": ["The gap with spin–orbit coupling is HSE06's, less the 0.04 eV that the coupling takes from the gap in r²SCAN on this structure."]}, "run_times": {"this_property": ["HSE06 single point with band energies (4 atoms, 144 k-points, bands at 1 k-point): 6 s on 16 vCPUs (AMD EPYC).", "r²SCAN+SOC single point with band energies (4 atoms, 144 k-points, with a search for the band edges over many further k-points): 10 s on 4 vCPUs (Intel Xeon).", "Together these used 2.3 vCPU-minutes.", "Of these, the runs added for a study of the band edges with spin–orbit coupling (methods run: r²SCAN+SOC) used 40 vCPU-seconds.", "A calculation may also rest on runs that weren't added for it."]}}